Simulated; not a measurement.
{"property": "adsorption energy", "adsorbate": "HF", "adsorbate_name": "hydrogen fluoride", "adsorbate_formula": "HF", "surface": "bare tetragonal SrTiO₃(001), TiO₂-ended", "series": ["Adsorption of the hydrides of C, N, O and F on bare tetragonal SrTiO₃(001), TiO₂-ended, changing the element", "Adsorption of the hydrogen halides on bare tetragonal SrTiO₃(001), TiO₂-ended, changing the halogen", "Adsorption of HF on bare TiO₂ and SrTiO₃, changing the form and face"], "definition": "The energy of the slab with one adsorbate, less those of the relaxed clean slab and the free adsorbate, so that a negative one means binding. It has no zero-point, thermal or spin–orbit term.", "method": "Plane-wave PAW DFT, with a dipole correction and Gaussian smearing of 0.01 eV, extrapolated to none. r²SCAN+rVV10 relaxed the slabs at a cutoff of 570 eV with a shifted 2×2 mesh. rev-vdW-DF2, RPBE-D3, HSE06-D3 and ωB97M-V are self-consistent single points on those structures, at 510 eV (570 for ωB97M-V). D3 is the dftd3 library's, with zero damping for RPBE and Becke–Johnson damping for HSE06. The free adsorbate is in a box, at Γ. The DFT code's cutoffs are the middle of a smooth edge, and its single points have its search for lower electronic states. The slab's runs have no spin, and that with the adsorbate was tested for a magnetic state.", "slab": "The slab was cut from the bulk crystal, with 5 planes, of which the lowest 2 are held. Its back is bare and relaxed. Its cell has 24 Ti, 64 O and 16 Sr, and one adsorbate on one side, which is 0.83 per nm².", "search": "The learned potential PET-MAD with D3 proposed poses from 80 starts and 24 further moves, and a second search proposed other sites for a product. DFT took a few steps in 16 trials, and went on to relax 12. The search was for the whole molecule, and didn't look for its reactions, whose products may lie much lower. Whichever whole structure was lowest was relaxed further, with a tolerance of 0.005 eV/Å, and 1 that then reacted was dropped, with any similar ones. Starts were put in contact, so a barrier may lie between the gas and a structure here.", "known_errors": "Against 25 measured energies of small molecules on bare MgO, TiO₂ and ZnO, r²SCAN+rVV10 passed our check. It missed them by 0.12 eV on average (20% of their mean), always binding too strongly, and changes between like cases by 0.08 eV (23%). The other methods' errors in the energies were 9% in rev-vdW-DF2, 17% in RPBE-D3, 24% in HSE06-D3 and 19% in ωB97M-V. None of those adsorbates split or took the slab's atoms, so this case counts as unchecked. In 76 adsorptions of molecules on silicon and, less often, its oxide and nitride, mostly weak ones, the mean differences from our values corrected to CCSD(T) were 8% (0.05 eV) for r²SCAN+rVV10, 10% for rev-vdW-DF2, 12% for ωB97M-V, 15% for RPBE-D3 and 17% for HSE06-D3. In 70 random cases, two searches that were at least as thorough as this one differed by over 0.05 eV in five (by up to 1.2 eV, or about 50%), and in a sixth only one of them found a minimum with the molecule whole. So a lower structure is missed in a few per cent or more. In 25 cases, 1.3 to 2 times the area moved the energy by 0.02 eV on average (1%), and 0.19 at most. In 27 cases on nine crystalline faces, a slab half as thick again moved it by 0.01 eV on average (1%) and 0.08 at most, but on rutile TiO₂(110) the thickness moved it by up to 0.3 eV (12%).", "notes": ["This slab is the plain cut of the crystal's low-temperature form, and leaves out any reconstruction of the real face."], "outcome": "Each start reacted when DFT relaxed it, or ended in or near a structure that reacted when it was relaxed further, so there is no value for the whole adsorbate. The rest is for the lowest product of those starts or of the same at other sites, which needn't be the lowest that there is.", "energy_of_that_product_eV": {"r²SCAN+rVV10": -2.06, "rev-vdW-DF2": -1.87, "RPBE-D3": -1.91, "HSE06-D3": -2.0, "ωB97M-V": -2.1}, "agreement": "The 5 functionals agree on the sign. They span 0.23 eV, or 11% of r²SCAN+rVV10's value.", "in_r²SCAN+rVV10": {"geometry": {"about": "A bond here is a distance within 0.4 Å of the sum of two covalent radii, or 0.3 Å with H.", "binding": "It is split into F (bonded to the surface's Ti) and H (bonded to the surface's O). Within the adsorbate 1 F–H bond opened.", "bonds_to_the_surface": {"adsorbate F to surface Ti (which had bonds to 5 O)": {"ang": [1.78], "bond_index_ICOBI": [0.87]}, "adsorbate H to surface O (which had bonds to 2 Sr and 2 Ti)": {"ang": [0.97], "bond_index_ICOBI": [0.78]}}, "height_of_its_lowest_F_over_the_outermost_O_and_Ti_ang": 2.02, "largest_move_in_the_slab_but_for_H_ang": {"O": 0.49}, "shortest_distance_to_its_periodic_images_ang": 7.79}, "rVV10's_term_within_the_whole_eV": -0.07, "bader_charges_e": {"net_on_the_adsorbate's_atoms": -0.06, "at_its_closest_bonds_before_and_after": {"adsorbate F": [-0.72, -0.65], "surface Ti (which had bonds to 5 O)": [2.29, 2.38], "adsorbate H": [0.72, 0.59], "surface O (which had bonds to 2 Sr and 2 Ti)": [-1.25, -1.29]}}, "dipole_of_the_free_adsorbate_debye": 1.79, "shift_of_the_vacuum_level_on_adsorption_eV": 0.41, "other_relaxed_structures": [{"binding": "It is split into F (bonded to the surface's Ti) and H (bonded to the surface's O). Within the adsorbate 1 F–H bond opened.", "energy_from_the_same_zero_eV": -2.03}], "structure": {"about": "In Å, from the slab's nearest atom, with z along the outward normal.", "cell_ang": [[11.005, 0.0, 0.0], [0.0, 11.005, 0.0], [0.0, 0.0, 25.0]], "adsorbate": ["F 1.24 3.98 1.56", "H 0.64 0.65 0.34"], "nearest_atoms_of_the_slab": ["O 0.00 0.00 0.00", "Ti 1.09 3.99 -0.21", "O -0.15 2.62 -0.48", "O 2.64 -0.14 -0.43", "Ti 1.24 -1.65 -0.53", "Ti -1.67 1.26 -0.52", "Sr 1.19 1.28 -2.32", "O -0.14 5.40 -0.49", "O 2.61 2.58 -0.52", "O 2.64 5.39 -0.52", "Ti 3.87 1.23 -0.54", "O 1.14 -1.40 -2.35", "O -1.46 1.15 -2.35", "O -2.79 -0.17 -0.45", "O -0.17 -2.80 -0.47"]}}, "orbital_levels_from_the_vacuum_eV": {"about": "A thin slab's edges differ from a thick crystal's, and may be those of either face. An empty level within 1.2 eV of the vacuum is left out.", "r²SCAN+rVV10": {"clean_slab_over_the_whole_zone": {"highest_filled": -5.5, "lowest_empty": -3.78}, "free_adsorbate": {"highest_filled": -10.07}, "clean_slab_on_the_mesh": {"highest_filled": -5.65, "lowest_empty": -3.76}, "with_the_adsorbate_on_the_mesh": {"highest_filled": -6.07, "lowest_empty": -4.19, "shares_of_those_on_the_adsorbate": [0.0, 0.0]}}, "HSE06": {"clean_slab_over_the_whole_zone": {"highest_filled": -6.16, "lowest_empty": -3.3}, "free_adsorbate": {"highest_filled": -11.42}, "clean_slab_on_the_mesh": {"highest_filled": -6.31, "lowest_empty": -3.28}, "with_the_adsorbate_on_the_mesh": {"highest_filled": -6.77, "lowest_empty": -3.73, "shares_of_those_on_the_adsorbate": [0.0, 0.0]}}}, "runs_below": "They are those on the slab with its adsorbate, and any that ran out of memory. The references' had like inputs, and are left out with their warnings. The first steps were stopped after six on purpose, which the DFT code can call a failure.", "run_times": ["search for poses with the learned potential PET-MAD-S 1.6.0 and D3 (106 atoms): 538 s on 16 vCPUs (Intel Xeon).", "r²SCAN+rVV10 first steps from several poses in the DFT code, 4 runs (106 atoms): 444 to 1,043 s each on 8 vCPUs (AMD EPYC, AMD EPYC 9755).", "r²SCAN+rVV10 relaxation, 13 runs (106 atoms): 144 to 1,070 s each on 8 vCPUs (AMD EPYC, AMD EPYC 9755, Intel Xeon).", "relaxations with a learned potential, and not DFT (106 atoms): 17 s on one shared H100.", "r²SCAN+rVV10 forces at displaced structures, for vibrations, in the DFT code (106 atoms): 557 s on 8 vCPUs (AMD EPYC).", "r²SCAN+rVV10 single point, 4 runs (106 atoms): 285 to 748 s each on 16 vCPUs (AMD EPYC 9755, Intel Xeon).", "rev-vdW-DF2 and RPBE single points (106 atoms): 91 s on 8 vCPUs (AMD EPYC).", "run in the DFT code that needed more memory, 4 runs: 709 to 1,147 s each on 8 vCPUs (AMD EPYC, Intel Xeon).", "HSE06 single point (106 atoms): 879 s on 16 vCPUs (Intel Xeon).", "ωB97M-V single point (106 atoms): 4,179 s on 16 vCPUs (Intel Xeon)."]}